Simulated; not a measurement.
{"film": "amorphous HfO₂", "guest": "Pd", "charge": "0", "method": "Plane-wave PAW DFT in our DFT code, at Γ, in fixed periodic cells with one added atom of the guest. Many starts were proposed by a learned potential, and r²SCAN found every structure here, with a cutoff of 330 eV, coarse grids and a held total spin. Energies are single points at those structures, with a free spin and the program's search for lower electronic states, in r²SCAN, r²SCAN+rVV10 and PBEsol at 570 eV, and in HSE06 and DD-PBE0 at 510 eV. (The cutoffs are smooth, and the program's warnings quote their upper ends, 10% higher.) Another method may prefer another site, spin or path than r²SCAN's. DD-PBE0 is PBE0 with 1/ε∞ of exact exchange, here 0.23. A full shell with a wide gap was tested for a magnetic state only in r²SCAN. There is no spin–orbit coupling, and no thermal or zero-point term. A cell's highest filled and lowest empty Kohn–Sham levels are given where they lie at the guest, shifted for its images, which can put them outside the gap.", "cells": "The film is modelled by 6 periodic cells, with no surface, which were chosen from 12 for a low energy and a wide gap. First the learned potential PET-MAD-S 1.6 quenched them from the melt at a median rate of about 70 K/ps, with springs to keep hot anions from pairing. r²SCAN, in an earlier build of our DFT code, then aged each by keeping whichever of over 100 local disturbances lowered it, and r²SCAN+rVV10 relaxed it to zero stress. This record uses 4 of them.", "check_against_measurements": "This film and charge haven't been checked. In the method's main check, which it missed, singly charged ions' barriers in SiO₂ and As₂Se₃ were about a quarter too low. Six looser comparisons were from 56% too low to 31% too high, and four disputed or doubtful measurements were missed by factors of 2 to 9.", "known_errors": "Cells' barriers scatter by a median 21% of their mean. A missed chain leaves a barrier too high, and a missed site too low. Searched twice as hard from another seed, 11 barriers under 2.8 eV moved by a mean of 7% (37% at worst). Higher ones are usually too high: 11 moved by a mean of 12% (39% at worst), mostly downwards. The RPA, at r²SCAN's structures, differed from 113 full shells' barriers by a mean of 4%, and VASP's r²SCAN from 14 barriers by 1%. In cells four times as large, 9 barriers at charge +1 moved by a mean of 1.4%, and 3 other saddles weren't found again. Real films have rarer and deeper traps, and other defects, than a few small cells do.", "film_alone": {"atoms_in_a_cell": {"Hf": 36, "O": 72}, "density_g_per_cm3": 9.71, "r²SCAN_permittivity_at_Γ_as_a_median_of_three_cells": {"static": 19.0, "optical": 4.43}, "gap_at_Γ_eV": {"r²SCAN": 4.46, "r²SCAN+rVV10": 4.43, "PBEsol": 3.91, "HSE06": 5.57, "DD-PBE0": 6.14}}, "definitions": "A cell's barrier is the highest top on the lowest chain of hops found that takes the guest from its lowest site to a site at least 10 Å away, and counts from the lowest site. The search, in r²SCAN, pulled the guest from the low sites in many directions, ran elastic bands between some of them, converged the saddles that mattered, and relaxed to both sides of each. The other methods were run only at the first site and r²SCAN's one or two highest tops, so they can miss their own highest. It's that atom's own barrier, with no field and no other defect. The charge is the whole cell's, and the barrier has no correction for its images. The film's strain energy is that of its atoms as they stand, with the guest taken away, over the untouched film. Its lasting change compares the last site with the first, each emptied and relaxed. Two of the film's atoms count as bonded up to 0.33 Å over their covalent radii's sum, unless both are Si, Ge, B or P and they share two or more N, O or C neighbours. A bond is listed as broken or made only if their distance also changes by over 0.5 Å, and a metal's contacts with metals, Si or Ge aren't listed.", "this_charge's_mean_energy_over_the_stablest_at_mid-gap_eV": {"r²SCAN": 0.0, "HSE06": 0.02}, "methods_spread_percent_of_r²SCAN's": 15, "methods_agree_on_the_cells'_order": true, "rates": {"about": "log₁₀ of the rate a second of such a move, from each method's mean barrier, with an assumed prefactor of 10¹³ a second, no field, and the film and the charge unchanged. An error of 0.2 eV is 1.5 powers of ten at 400 °C.", "100 °C": {"r²SCAN": -19.8, "r²SCAN+rVV10": -20.2, "PBEsol": -15.2, "HSE06": -18.6, "DD-PBE0": -19.1, "r²SCAN's_slowest_and_fastest_cells": [-24.4, -13.7]}, "400 °C": {"r²SCAN": -5.2, "r²SCAN+rVV10": -5.4, "PBEsol": -2.6, "HSE06": -4.5, "DD-PBE0": -4.8, "r²SCAN's_slowest_and_fastest_cells": [-7.7, -1.8]}}, "by_cell": {"cell 1": {"search": "143 pulls and 26 bands met 41 sites and 13 converged saddles, in 5,086 force calls, of which the last 3,809 gained little or nothing.", "r²SCAN": {"lowest_site": {"film's_bonds_changed": "none", "neighbours_Å": "O 2.09, O 2.18, O 2.65, Hf 2.88", "guest's_Bader_charge_e": 0.04, "cell's_moment_μB": 0, "highest_filled_level": {"over_the_film's_valence_edge_eV": 1.55, "share_on_the_guest": 0.71}, "film's_strain_energy_eV": 0.36, "atoms_within_3.6_Å_of_the_guest_xyz": "O 0.23 -2.04 -0.36; O 0.99 1.48 1.26; O 0.09 1.58 -2.12; O -1.15 2.47 0.14; O 2.08 -1.39 1.12; Hf 0.14 -2.09 1.81; Hf -1.90 1.50 -1.56; Hf 0.88 2.73 -0.55; O -1.78 -2.32 0.70; O -2.98 0.30 -0.42; O 2.94 -0.16 -0.82; Hf 2.08 -1.96 -1.12; Hf -0.63 2.07 2.37; O 0.94 -1.35 -2.76; Hf 2.93 0.63 1.22; O -2.21 0.85 2.27; O -0.34 -0.60 3.34"}, "highest_top": {"distance_from_the_lowest_site_Å": 1.9, "film's_bonds_changed_since_then": "none", "neighbours_Å": "O 2.01, O 2.10, Hf 2.40, O 2.43, Hf 2.47", "guest's_Bader_charge_e": 0.06, "cell's_moment_μB": 0, "highest_filled_level": {"over_the_film's_valence_edge_eV": 1.49, "share_on_the_guest": 0.58}, "film's_strain_energy_eV": 1.66, "atoms_within_3.6_Å_of_the_guest_xyz": "O 0.81 1.71 -0.68; O -0.86 -0.98 1.65; Hf -0.31 -2.38 0.04; O 1.83 -1.38 -0.80; Hf -1.05 2.19 0.46; O 2.25 0.17 1.49; O -2.58 0.84 0.51; Hf 2.65 0.65 -0.68; O -0.13 -2.04 -2.08; Hf 0.86 -0.67 2.83; O 1.32 -2.48 1.42; O -1.51 2.37 -1.71; O -2.18 -2.40 -1.13; Hf -2.79 -0.45 2.12; O 2.28 -0.01 -2.77"}, "hops": [{"top_eV": 2.47, "neighbours_at_the_top_Å": "O 2.01, O 2.10, Hf 2.40, O 2.43, Hf 2.47", "next_site_eV": 0.97, "neighbours_there_Å": "O 2.01, O 2.10, O 2.54, O 2.61, Hf 2.62", "guest_moves_Å": 4.2, "film's_largest_move_Å": 0.7, "lesser_sites_passed": 1}, {"top_eV": 1.12, "neighbours_at_the_top_Å": "O 2.09, O 2.18, O 2.42, O 2.51, O 2.62, Hf 2.64, Hf 2.76", "next_site_eV": 0.9, "neighbours_there_Å": "O 2.12, O 2.13, O 2.34, O 2.41, Hf 2.54, Hf 2.58, Hf 2.69", "guest_moves_Å": 1.1, "film's_largest_move_Å": 0.6}, {"top_eV": 1.44, "neighbours_at_the_top_Å": "O 2.03, O 2.07, Hf 2.55, Hf 2.55, O 2.63", "next_site_eV": 0.98, "neighbours_there_Å": "O 2.01, O 2.05, O 2.23, Hf 2.54, Hf 2.68", "guest_moves_Å": 1.6, "film's_largest_move_Å": 0.2}, {"top_eV": 1.2, "neighbours_at_the_top_Å": "O 2.10, O 2.27, O 2.34, O 2.53, Hf 2.54, Hf 2.62", "next_site_eV": 0.68, "neighbours_there_Å": "O 2.02, O 2.04, O 2.28, O 2.63", "guest_moves_Å": 2.5, "film's_largest_move_Å": 0.4, "lesser_sites_passed": 1}, {"top_eV": 1.03, "neighbours_at_the_top_Å": "O 2.02, O 2.25, O 2.40, O 2.41, Hf 2.69", "next_site_eV": 0.69, "neighbours_there_Å": "O 1.99, O 2.04, O 2.51, Hf 2.71", "guest_moves_Å": 1.3, "film's_largest_move_Å": 0.3}, {"top_eV": 1.8, "neighbours_at_the_top_Å": "O 2.19, O 2.35, O 2.42, O 2.46, Hf 2.51, O 2.59, Hf 2.60, O 2.63, Hf 2.66", "next_site_eV": 1.36, "neighbours_there_Å": "O 2.12, O 2.12, O 2.24, Hf 2.61, O 2.65, Hf 2.67, Hf 2.67", "guest_moves_Å": 2.2, "film's_largest_move_Å": 0.3}], "film's_bonds_changed_at_the_end": "none", "lasting_change_in_the_film_eV": 0.0}}, "cell 2": {"search": "4 paths that a learned potential proposed, 598 pulls and 17 bands met 157 sites and 44 converged saddles, in 17,637 force calls, of which the last 3,781 gained little or nothing.", "r²SCAN": {"lowest_site": {"film's_bonds_changed": {"broken": {"Hf–O": 20}, "made": {"Hf–O": 24}}, "neighbours_Å": "O 2.04, O 2.05, Hf 3.04", "guest's_Bader_charge_e": -0.01, "cell's_moment_μB": 0, "highest_filled_level": {"over_the_film's_valence_edge_eV": 0.9, "share_on_the_guest": 0.6}, "film's_strain_energy_eV": 0.65}, "highest_top": {"distance_from_the_lowest_site_Å": 7.5, "film's_bonds_changed_since_then": {"broken": {"Hf–O": 11}, "made": {"Hf–O": 9}}, "neighbours_Å": "O 1.95, O 2.17, O 2.19, Hf 2.58", "guest's_Bader_charge_e": 0.08, "cell's_moment_μB": 0, "highest_filled_level": {"over_the_film's_valence_edge_eV": 1.6, "share_on_the_guest": 0.64}, "film's_strain_energy_eV": 0.89, "atoms_within_3.6_Å_of_the_guest_xyz": "O -1.32 1.18 0.81; O 1.26 -0.08 -1.77; O 1.49 -1.53 0.44; Hf 2.57 0.24 0.02; Hf -2.16 -0.63 1.29; Hf -0.19 -1.32 -2.44; O -1.32 -2.23 -1.04; O 1.99 2.00 0.81; O -0.96 -2.24 1.76; O -2.98 -0.01 -0.59; O 2.25 -0.08 2.21; Hf 1.12 -1.91 2.49; O 1.05 2.80 -1.61; Hf -2.80 2.12 -0.37"}, "hops": [{"top_eV": 1.28, "neighbours_at_the_top_Å": "O 2.08, O 2.17, O 2.54, O 2.63, Hf 2.66", "next_site_eV": 0.29, "neighbours_there_Å": "O 2.02, O 2.06, O 2.47, O 2.58, Hf 2.65, Hf 3.04", "guest_moves_Å": 1.1, "film's_largest_move_Å": 2.1, "lesser_sites_passed": 3}, {"top_eV": 1.6, "neighbours_at_the_top_Å": "O 2.13, O 2.19, O 2.25, O 2.50, Hf 2.58", "next_site_eV": 0.72, "neighbours_there_Å": "O 2.05, O 2.14, O 2.44, O 2.46, Hf 2.70, Hf 2.75, Hf 2.85", "guest_moves_Å": 0.4, "film's_largest_move_Å": 2.0, "lesser_sites_passed": 4}, {"top_eV": 1.51, "top_is": "a site with next to no barrier beside it", "neighbours_at_the_top_Å": "O 2.12, O 2.12, O 2.25, Hf 2.66", "next_site_eV": 0.85, "neighbours_there_Å": "O 2.09, O 2.35, O 2.36, Hf 2.50, O 2.56", "guest_moves_Å": 2.4, "film's_largest_move_Å": 1.2, "lesser_sites_passed": 1}, {"top_eV": 1.44, "neighbours_at_the_top_Å": "O 2.02, O 2.14, O 2.35, Hf 2.58", "next_site_eV": 0.8, "neighbours_there_Å": "O 2.19, O 2.36, O 2.46, O 2.53, O 2.58, O 2.64, Hf 2.67, Hf 2.84", "guest_moves_Å": 1.3, "film's_largest_move_Å": 1.4, "lesser_sites_passed": 1}, {"top_eV": 1.43, "top_is": "a site with next to no barrier beside it", "next_site_eV": 0.46, "neighbours_there_Å": "O 2.16, O 2.19, O 2.54, Hf 2.80, Hf 2.88", "guest_moves_Å": 4.2, "film's_largest_move_Å": 0.2, "lesser_sites_passed": 2}, {"neighbours_at_the_top_Å": "O 1.95, O 2.17, O 2.19, Hf 2.58", "next_site_eV": 1.7, "neighbours_there_Å": "O 2.06, O 2.07, O 2.29, Hf 2.57, Hf 2.62", "guest_moves_Å": 5.8, "film's_largest_move_Å": 0.4, "lesser_sites_passed": 5}], "film's_bonds_changed_at_the_end": {"broken": {"Hf–O": 11}, "made": {"Hf–O": 9}}, "lasting_change_in_the_film_eV": -0.3}}, "cell 3": {"search": "236 pulls and 16 bands met 56 sites and 7 converged saddles, in 5,838 force calls, of which the last 3,854 gained little or nothing.", "r²SCAN": {"lowest_site": {"film's_bonds_changed": "none", "neighbours_Å": "O 2.11, O 2.26, Hf 2.75", "guest's_Bader_charge_e": 0.06, "cell's_moment_μB": 0, "highest_filled_level": {"over_the_film's_valence_edge_eV": 1.67, "share_on_the_guest": 0.67}, "film's_strain_energy_eV": 0.82, "atoms_within_3.6_Å_of_the_guest_xyz": "O 0.98 0.73 -1.72; O -1.20 -0.93 1.67; O 1.26 -2.11 1.08; O -2.10 -0.75 -1.53; Hf -2.13 1.30 -1.14; Hf 1.35 2.53 -1.02; Hf -2.63 -1.59 0.36; O -0.68 2.80 -1.48; Hf -0.79 -2.07 -2.39; O -0.89 1.47 2.77; O -1.36 -2.95 -0.50; O -3.26 0.43 0.30; O 0.99 3.02 0.99; O 2.99 1.74 0.05"}, "highest_top": {"distance_from_the_lowest_site_Å": 8.8, "film's_bonds_changed_since_then": {"broken": {"Hf–O": 2}, "made": {"Hf–O": 1}}, "neighbours_Å": "O 2.16, O 2.21, O 2.38, O 2.54, Hf 2.58, O 2.62, Hf 2.66", "guest's_Bader_charge_e": 0.02, "cell's_moment_μB": 0, "highest_filled_level": {"over_the_film's_valence_edge_eV": 1.41, "share_on_the_guest": 0.61}, "lowest_empty_level": {"over_the_film's_valence_edge_eV": 4.16, "share_on_the_guest": 0.2}, "film's_strain_energy_eV": 2.07, "atoms_within_3.6_Å_of_the_guest_xyz": "O 0.16 -0.14 2.15; O -1.93 0.34 -1.03; O 1.16 -0.71 -1.95; O -1.33 -2.15 -0.17; Hf 2.08 -0.07 1.51; O 1.56 2.09 0.15; Hf -0.47 2.59 -0.37; Hf -0.76 0.05 -2.66; Hf -0.55 -2.06 1.78; O 0.24 1.79 -2.13; O 1.45 -2.06 1.26; Hf 2.26 1.16 -1.71; O -2.33 -0.94 1.87; Hf -3.10 -0.96 -0.08; O 3.47 0.32 -0.07"}, "hops": [{"top_eV": 2.54, "neighbours_at_the_top_Å": "O 2.08, O 2.19, O 2.30, O 2.37, Hf 2.48, Hf 2.65", "next_site_eV": 0.46, "neighbours_there_Å": "O 2.08, O 2.13", "guest_moves_Å": 5.7, "film's_largest_move_Å": 0.6, "lesser_sites_passed": 2}, {"top_eV": 1.07, "neighbours_at_the_top_Å": "O 2.10, O 2.18, Hf 2.62, O 2.63, Hf 2.77", "next_site_eV": 0.69, "neighbours_there_Å": "O 2.05, O 2.07, Hf 2.59, Hf 2.91", "guest_moves_Å": 1.1, "film's_largest_move_Å": 1.2}, {"top_eV": 2.77, "neighbours_at_the_top_Å": "O 2.16, O 2.21, O 2.38, O 2.54, Hf 2.58, O 2.62, Hf 2.66", "next_site_eV": 0.82, "neighbours_there_Å": "O 2.02, O 2.16, O 2.36, Hf 2.59, Hf 2.76", "guest_moves_Å": 4.3, "film's_largest_move_Å": 1.1}], "film's_bonds_changed_at_the_end": "none", "lasting_change_in_the_film_eV": 0.0}}, "cell 4": {"search": "14 paths that a learned potential proposed, 327 pulls and 8 bands met 125 sites and 55 converged saddles, in 10,911 force calls, of which the last 3,632 gained little or nothing.", "r²SCAN": {"lowest_site": {"film's_bonds_changed": {"broken": {"Hf–O": 9}, "made": {"Hf–O": 9}}, "neighbours_Å": "O 2.09, O 2.11, Hf 2.61", "guest's_Bader_charge_e": 0.06, "cell's_moment_μB": 0, "highest_filled_level": {"over_the_film's_valence_edge_eV": 1.71, "share_on_the_guest": 0.66}, "film's_strain_energy_eV": 0.79, "atoms_within_3.6_Å_of_the_guest_xyz": "O 0.92 1.38 1.26; O -0.85 -1.14 -1.55; Hf 1.54 0.67 -1.99; O -2.70 -0.14 0.07; O 0.81 2.43 -1.23; Hf -0.18 2.83 0.46; O -0.50 -2.72 1.18; O 1.82 -1.52 -1.96; O -1.47 -0.79 2.69; Hf -2.41 -1.85 1.13; O 1.74 -0.55 2.81; O -1.96 2.39 1.31; Hf 0.24 -1.93 2.93; Hf 0.19 -2.64 -2.36"}, "highest_top": {"distance_from_the_lowest_site_Å": 8.7, "film's_bonds_changed_since_then": {"broken": {"Hf–O": 10}, "made": {"Hf–O": 7}}, "neighbours_Å": "O 2.04, O 2.11, O 2.34, Hf 2.50", "guest's_Bader_charge_e": 0.06, "cell's_moment_μB": 0, "highest_filled_level": {"over_the_film's_valence_edge_eV": 1.6, "share_on_the_guest": 0.59}, "film's_strain_energy_eV": 2.29, "atoms_within_3.6_Å_of_the_guest_xyz": "O 1.94 0.58 0.24; O -2.00 0.19 -0.64; O -0.16 -2.14 0.93; Hf -0.69 1.56 -1.82; O -1.02 2.48 0.26; Hf -2.07 -1.80 -0.03; Hf 2.40 -1.32 0.63; O 1.01 -0.11 2.69; O 1.71 -2.05 -1.15; O -1.39 1.07 2.46; Hf -0.77 -1.03 2.96; Hf -2.81 1.45 0.92; O 0.74 0.81 -3.10; O -2.58 -1.09 1.84; O 0.77 3.00 -1.47; Hf 2.49 2.38 -0.36; Hf 0.07 2.51 2.39"}, "hops": [{"top_eV": 1.59, "next_site_eV": 1.16, "neighbours_there_Å": "O 2.08, O 2.09, O 2.50, O 2.56, Hf 2.57, Hf 2.58", "guest_moves_Å": 4.1, "film's_largest_move_Å": 1.5, "lesser_sites_passed": 3}, {"top_eV": 1.38, "neighbours_at_the_top_Å": "O 2.03, O 2.15, O 2.46, Hf 2.63, Hf 2.64", "next_site_eV": 1.18, "neighbours_there_Å": "O 2.04, O 2.11, O 2.47, O 2.57, Hf 2.59, Hf 2.60", "guest_moves_Å": 1.5, "film's_largest_move_Å": 0.3}, {"top_eV": 1.75, "neighbours_at_the_top_Å": "O 2.03, O 2.12, Hf 2.57, O 2.58", "next_site_eV": 0.47, "neighbours_there_Å": "O 2.05, O 2.17, O 2.42, Hf 2.66", "guest_moves_Å": 3.3, "film's_largest_move_Å": 0.4, "lesser_sites_passed": 1}, {"neighbours_at_the_top_Å": "O 2.04, O 2.11, O 2.34, Hf 2.50", "next_site_eV": 1.74, "neighbours_there_Å": "O 2.03, O 2.29, O 2.53, O 2.59, Hf 2.64, Hf 3.06", "guest_moves_Å": 3.9, "film's_largest_move_Å": 1.5, "lesser_sites_passed": 2}, {"top_eV": 2.18, "neighbours_at_the_top_Å": "O 2.03, O 2.16, O 2.59, Hf 2.83, Hf 3.05", "next_site_eV": 2.1, "neighbours_there_Å": "O 1.99, O 2.01, Hf 2.67, Hf 2.79", "guest_moves_Å": 1.0, "film's_largest_move_Å": 0.9}], "film's_bonds_changed_at_the_end": {"broken": {"Hf–O": 7}, "made": {"Hf–O": 6}}, "lasting_change_in_the_film_eV": 0.04}}}, "run_times": ["further relaxations at one charge, in r²SCAN at the searches' cutoff, in our DFT code, 4 runs (109 atoms): 82 to 105 s each on one H100.", "a stretch of the search for hops, in r²SCAN at the searches' cutoff, in our DFT code, 6 runs (109 atoms): 429 to 2,063 s each on one H100.", "bands that could complete a lower chain, in r²SCAN at the searches' cutoff, in our DFT code, 3 runs (109 atoms): 20 to 53 s each on one H100.", "single points in r²SCAN, with the search for lower states, in our DFT code, 13 runs (108 to 109 atoms): 189 to 1,351 s each on 8 vCPUs (AMD EPYC 9755).", "single points in r²SCAN, then r²SCAN+rVV10, then PBEsol, with the search for lower states, in our DFT code, 8 runs (109 atoms): 266 to 607 s each on 8 vCPUs (AMD EPYC 9755).", "single points in HSE06, then DD-PBE0, with the search for lower states, in our DFT code, 8 runs (109 atoms): 41 to 59 s each on one H100.", "relaxations of the film with the guest taken out, in r²SCAN at the searches' cutoff, in our DFT code, 4 runs (108 atoms): 248 to 608 s each on 4 vCPUs (AMD EPYC 9755).", "searches for saddles and their ends with a learned potential, and not DFT, 4 runs (109 atoms): 428 to 607 s each on one shared H100.", "saddles from proposed paths, in r²SCAN at the searches' cutoff, in our DFT code, 2 runs (109 atoms): 84 to 265 s each on one H100."]}